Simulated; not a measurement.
{"formula": "KTaCl2F4", "space_group": "P4_2/mcm", "property": "refractive index and optical absorption", "method": {"name": "r²SCAN by independent particles, moved to HSE06's gap, without excitons, local fields, phonons or spin–orbit coupling", "program": "dft", "known_error": "In our tests on 54 crystals with direct gaps over 1.2 eV, it missed the refractive index measured below the gap by 3% on average, while Abbe numbers were about a quarter too high, and absorption near the edge was often only half the measured."}, "notes": ["The onsets share the error of HSE06's gap. We have no test on such crystals, and in our tests on other compounds of early transition metals HSE06 was usually wider than the measured gap, mostly an edge of absorption, by 0.4 to 1.0 eV.", "The remaining notes are on the crystal's structure and ground state.", "The gap of a halide in r²SCAN is typically 25 to 35% too narrow, by our tests.", "With spin–orbit coupling a gap in r²SCAN is usually too narrow, so it needn't be nearer the real one than the gap without."], "caution": "Some of these results are doubtful; see the notes after them.", "values": {"refractive_index_at_long_wavelengths": 1.59, "electronic_permittivity": 2.54, "refractive_index_at_589_nm": 1.62, "refractive_index_at_589_nm_by_polarisation": {"across c": 1.65, "along c": 1.56}, "birefringence_at_long_wavelengths": 0.079, "birefringence_at_589_nm": 0.089, "abbe_number": 38, "onset_of_direct_absorption_at_1_per_μm_eV": 5.84, "onset_above_band_gap_eV": 0.09, "onset_of_direct_absorption_at_10_per_μm_eV": 5.87, "direct_absorption_at_589_nm_per_μm": 0, "efficiency_of_an_ideal_solar_cell_0.5_μm_thick_by_direct_absorption_percent": 0.0}, "structure": {"cell": {"a": 5.742, "c": 10.461}, "sites": [["K", "2b", 0, 0, 0.25], ["Ta", "2c", 0.5, 0.5, 0], ["Cl", "4i", 0.2083, 0.2083, 0], ["F", "8o", 0.3341, 0.3341, 0.3718]], "relaxed_in": "r²SCAN", "starting_structure": "a calculated one, made by putting other elements into a structure from the Materials Project or the Crystallography Open Database and relaxing it with the learned potential PET-OMat"}, "ground_state": {"method": "r²SCAN", "program": "dft", "energy_above_hull_meV_per_atom": 18, "magnetic_order": "none"}, "notes_on_the_results": {"notes": ["Every transition is moved up by 1.03 eV, which makes the least direct gap 5.80 eV, as in HSE06. The band gap in HSE06 is 5.75 eV, and without phonons nothing is absorbed between the two.", "The transition across r²SCAN's least direct gap, at M, is forbidden or nearly so: its Kane energy 2|p|²/m is under 0.01 eV. The first transition at that point whose mean Kane energy is 1 eV or more lies 0.41 eV higher. But absorption is strong just above that gap, so the transition across the least direct gap doesn't describe the edge.", "Some polarisation reaches 1 per μm at 5.84 eV, and at 6.14 eV all of them do, a spread of 0.30 eV. By axis, it is first reached at 5.84 eV across c and 6.14 eV along c.", "Up to 13 eV, the mean ε₂, smoothed by 0.1 eV, has 6 peaks, of which the lowest in energy and the most prominent are 4.1 at 6.3 eV, 2.6 at 8.0 eV, 5.0 at 8.6 eV and 1.8 at 10.9 eV.", "Spin–orbit coupling, which is left out, narrows the least direct gap by 0.08 eV, and may move the onsets by as much."]}, "run_times": {"this_property": ["HSE06 single point with band energies (16 atoms, 18 k-points, bands at 4 k-points): 7 s on 16 vCPUs (AMD EPYC).", "r²SCAN single point with independent-particle optics (16 atoms, 75 k-points, 140 bands, k·p interpolation between the k-points): 69 s on 4 vCPUs (Intel Xeon).", "r²SCAN single point with independent-particle optics (16 atoms, 75 k-points, 1 k-point for the optics, 48 empty bands): 18 s on 4 vCPUs (Intel Xeon).", "Together these used 7.7 vCPU-minutes."]}}